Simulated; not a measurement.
{"material": "amorphous Ge₃₈Se₆₂", "family": "infrared chalcogenide glasses", "design": {"base": "Se", "second": "Ge", "second_percent": 38, "third": null, "third_percent": 0, "fourth": null, "fourth_percent": 0}, "nominal_atomic_percent": {"Ge": 38.0, "Se": 62.0}, "method": "One cell of this glass, which learned potentials quenched from the melt and DFT then relaxed. One cell's values scatter about the glass's. The melts were cooled under a load, which was chosen to bring six trial glasses near their measured densities. So fast a quench leaves more disorder than a real glass has, and the composition may really crystallise or unmix. VASP then calculated the cells in r²SCAN+rVV10 at one k-point, without spin. A learned potential proposes how the ions follow a strain or a field, and directions in which it slides are pinned. That can leave one cell's modulus a fifth too high. The moduli are Voigt's averages, an upper bound. Neighbours are counted within 0.4 Å of the sum of their covalent radii but not across four-membered rings, and their means are over the atoms. The mean bond length averages each kind of bond's median. The formation energy is from the elements' crystals and molecules, with no correction. The electrons' responses are plain r²SCAN's. The spectrum is of independent electrons on a finer mesh, with the empty bands raised by HSE06's shift. Tauc's line is fitted where α is 100,000 to 400,000 per cm. The index is at 1550 nm, from that spectrum alone. The index leaves out the defects' absorption, below the Tauc gap or under 0.25 eV in r²SCAN. A nearly gapless cell's index can be a fifth from the others'.", "check_against_measurements": {"summary": "Against measurements on chalcogenide films and glasses, this method's mean error, and its root-mean-square error in a change, were: density 3% low and 4% (32 cases, and 1 with no value); Young's modulus 14% low and 20% (32 cases); index 7% high and 11% (18 cases); dielectric constant κ 4% high and 24% (8 cases, and 2 with no value); Tauc gap 22% low and 29% (27 cases). Over amorphous materials of all sorts, they were 1% high and 2% for 50 bond lengths, and 1% high and 13% for 53 coordination numbers. Between like materials the Tauc gap did no better than predicting no change. There were too few cases to judge dielectric constant κ. No formation energy or thermal conductivity was compared.", "properties": {"density": {"bar": "met", "least_change_taken_as_resolved": "10%"}, "Young's modulus": {"bar": "missed, with an error in a change of 20%, against a bar of 13% and 44% for predicting no change", "least_change_taken_as_resolved": "22%"}, "refractive index": {"bar": "missed, with an error in a change of 11%, against a bar of 3.5% and 22% for predicting no change", "least_change_taken_as_resolved": "13%"}, "mean bond length": {"bar": "missed, with an error in a change of 2.7% among films, against a bar of 2% and 22% for predicting no change", "least_change_taken_as_resolved": "4%"}, "mean coordination number": {"bar": "missed, with an error in a change of 13% (15% among films), against a bar of 10% and 69% for predicting no change", "least_change_taken_as_resolved": "17%"}}, "failed": {"Tauc gap, between like materials": "an error in a change of 29%, against a bar of 9% and 24% for predicting no change"}}, "atoms_in_the_cell": {"Ge": 38, "Se": 62}, "density_g_per_cm3": 4.358, "youngs_modulus_gpa": 20.336, "mean_coordination": 2.72, "mean_bond_length_angstrom": 2.397, "formation_energy_ev_per_atom": -0.185, "static_dielectric_constant": 12.75, "refractive_index": 2.706, "tauc_gap_ev": 1.211, "bulk_modulus_gpa": 15.748, "shear_modulus_gpa": 7.914, "electronic_dielectric_constant": 7.043, "hse06_gap_between_levels_at_gamma_ev": 1.576, "failures": [], "structure_from_the_learned_potential": {"cubic_cell_side_angstrom": 14.244, "positions_angstrom": {"Ge": [[9.458, 4.784, 7.179], [3.951, 3.933, 3.262], [2.633, 5.477, 10.136], [3.598, 11.56, 7.974], [6.587, 5.439, 1.979], [9.397, 6.638, 1.214], [5.565, 13.918, 6.494], [1.994, 7.892, 12.764], [12.09, 9.616, 6.854], [7.987, 11.871, 4.053], [13.754, 6.249, 12.22], [0.475, 2.307, 10.499], [2.264, 1.074, 8.501], [1.257, 11.45, 13.565], [0.298, 9.19, 4.422], [8.508, 9.259, 12.921], [10.483, 12.499, 7.598], [2.56, 14.243, 5.133], [7.736, 13.149, 14.159], [13.731, 11.483, 2.559], [10.012, 0.68, 5.018], [1.821, 0.038, 12.441], [3.906, 8.406, 8.364], [10.526, 9.546, 10.038], [6.947, 6.609, 7.206], [10.006, 0.904, 0.474], [10.347, 12.782, 11.716], [12.719, 4.607, 0.54], [7.09, 0.906, 12.577], [11.592, 1.93, 8.623], [13.242, 0.076, 0.421], [5.695, 1.616, 1.822], [4.798, 2.114, 10.914], [6.657, 13.992, 3.399], [5.595, 9.146, 4.928], [6.501, 10.242, 1.434], [12.598, 3.73, 5.607], [0.773, 5.413, 4.624]], "Se": [[11.934, 2.138, 1.146], [7.924, 5.101, 0.067], [7.405, 10.301, 5.804], [7.147, 4.267, 7.523], [2.36, 6.659, 8.103], [12.432, 1.509, 10.774], [2.416, 13.312, 0.269], [13.579, 10.587, 0.353], [9.159, 2.084, 12.875], [8.878, 0.987, 2.635], [4.7, 9.436, 2.78], [3.171, 10.145, 9.824], [0.519, 12.512, 11.545], [4.08, 1.518, 6.574], [7.436, 0.901, 5.567], [3.034, 9.856, 13.574], [8.72, 10.539, 2.226], [3.493, 0.059, 10.635], [13.851, 3.603, 3.582], [13.545, 5.741, 6.467], [6.348, 3.516, 3.529], [4.534, 12.719, 4.721], [12.049, 8.189, 8.962], [4.227, 5.672, 1.631], [10.251, 3.878, 5.128], [10.809, 4.155, 9.017], [1.788, 12.952, 7.376], [5.63, 12.375, 0.873], [11.678, 10.723, 11.704], [3.824, 6.662, 11.776], [3.601, 9.714, 6.301], [8.838, 8.074, 10.908], [12.389, 9.846, 3.646], [5.213, 2.421, 13.212], [9.069, 10.963, 8.701], [11.659, 5.39, 12.622], [11.308, 5.729, 2.201], [1.59, 10.997, 3.532], [6.913, 1.439, 10.172], [5.693, 12.565, 8.418], [8.093, 11.576, 12.238], [13.198, 13.729, 2.846], [7.916, 7.049, 3.067], [0.293, 4.841, 10.333], [0.903, 6.229, 14.134], [0.21, 8.323, 11.255], [6.424, 8.666, 13.906], [9.234, 7.157, 7.006], [2.89, 4.492, 5.32], [1.29, 7.317, 3.319], [12.704, 11.987, 7.698], [5.481, 6.82, 5.348], [6.132, 7.995, 8.977], [9.733, 0.486, 8.175], [13.162, 1.746, 6.835], [10.147, 12.359, 5.055], [10.996, 13.032, 14.216], [10.282, 8.576, 0.107], [3.894, 3.638, 9.29], [0.267, 9.056, 6.735], [1.077, 2.206, 12.859], [3.293, 1.809, 2.489]]}}, "structure_relaxed_by_dft": {"cubic_cell_side_angstrom": 14.288, "positions_angstrom": {"Ge": [[9.477, 4.622, 7.26], [3.821, 3.996, 3.212], [2.6, 5.519, 9.962], [3.951, 11.668, 7.968], [6.53, 5.437, 1.922], [9.332, 6.665, 1.199], [5.675, 14.051, 6.092], [1.954, 7.862, 12.759], [12.079, 9.741, 6.967], [7.716, 11.765, 4.586], [13.75, 6.262, 12.172], [0.538, 2.307, 10.413], [2.482, 1.27, 8.675], [1.343, 11.441, 13.559], [0.225, 9.259, 4.446], [8.518, 9.338, 13.121], [10.472, 12.463, 7.691], [2.532, 14.268, 5.285], [7.486, 13.2, 0.03], [13.776, 11.562, 2.587], [10.055, 0.593, 5.339], [1.887, 14.239, 12.296], [4.007, 8.451, 8.425], [10.512, 9.608, 10.208], [6.901, 6.345, 7.206], [10.216, 1.188, 0.359], [10.309, 12.826, 11.843], [12.689, 4.76, 0.467], [7.112, 1.016, 12.793], [11.695, 1.868, 8.554], [13.238, 13.988, 0.226], [5.559, 1.532, 1.991], [4.426, 2.689, 11.38], [7.423, 14.115, 2.724], [5.799, 8.931, 5.038], [6.495, 10.311, 1.556], [12.621, 3.725, 5.569], [0.701, 5.477, 4.599]], "Se": [[12.319, 2.152, 0.735], [7.893, 5.112, 0.022], [7.756, 9.654, 5.961], [7.193, 4.001, 7.521], [2.194, 6.98, 8.156], [12.619, 1.287, 10.62], [2.363, 13.401, 0.179], [13.617, 10.792, 0.32], [9.304, 2.031, 12.681], [9.077, 1.642, 2.388], [4.785, 9.438, 2.982], [3.727, 10.306, 9.906], [0.66, 12.369, 11.462], [4.216, 1.577, 6.449], [7.548, 0.978, 5.205], [3.059, 9.781, 13.636], [8.607, 10.701, 2.478], [3.695, 0.251, 10.743], [13.81, 3.686, 3.504], [13.494, 5.768, 6.442], [6.212, 3.558, 3.482], [4.479, 12.874, 4.469], [11.979, 8.25, 9.024], [4.167, 5.774, 1.629], [10.255, 3.705, 5.207], [10.906, 4.052, 9.056], [2.042, 12.947, 7.539], [5.354, 12.171, 0.626], [11.635, 10.727, 11.931], [3.762, 6.642, 11.697], [3.805, 9.756, 6.372], [8.78, 8.196, 11.069], [12.381, 9.918, 3.611], [5.675, 2.494, 14.095], [9.042, 11.038, 8.913], [11.632, 5.416, 12.576], [11.181, 5.601, 2.178], [1.57, 11.045, 3.575], [6.654, 1.951, 10.62], [6.063, 12.745, 8.04], [8.069, 11.651, 12.408], [13.228, 13.806, 2.727], [7.882, 6.969, 3.099], [0.264, 4.846, 10.269], [0.822, 6.205, 14.137], [0.146, 8.372, 11.286], [6.485, 8.65, 14.112], [9.19, 6.969, 7.067], [2.757, 4.453, 5.299], [1.292, 7.402, 3.37], [12.704, 12.042, 7.993], [5.375, 6.631, 5.415], [6.124, 7.64, 9.036], [9.736, 0.513, 8.046], [13.264, 1.743, 6.76], [10.121, 12.266, 5.275], [10.773, 13.137, 0.089], [10.314, 8.611, 0.2], [3.824, 3.721, 9.055], [0.187, 9.107, 6.756], [0.97, 2.06, 12.781], [3.149, 1.881, 2.435]]}}, "run_times": ["melt and quench on a learned NEP in LAMMPS, and an anneal on PET-MAD-S 1.6, 6 runs (100 atoms): 821 to 847 s each on 4 vCPUs (AMD EPYC).", "r²SCAN+rVV10 relaxation in VASP, 6 runs (100 atoms): 348 to 2,432 s each on 16 vCPUs (AMD EPYC, Intel Xeon).", "r²SCAN response to a field in VASP, 4 runs (100 atoms): 1,150 to 2,732 s each on 16 vCPUs (AMD EPYC, Intel Xeon).", "r²SCAN+rVV10 force constants in VASP, 4 runs (100 atoms): 336 to 607 s each on 16 vCPUs (AMD EPYC).", "r²SCAN+rVV10 elastic constants in VASP, 6 runs (100 atoms): 732 to 1,414 s each on 16 vCPUs (AMD EPYC, Intel Xeon).", "HSE06 levels in VASP, 4 runs (100 atoms): 154 to 227 s each on 16 vCPUs (AMD EPYC, Intel Xeon).", "r²SCAN optical spectrum in VASP, 4 runs (100 atoms): 423 to 670 s each on 16 vCPUs (AMD EPYC, Intel Xeon)."]}